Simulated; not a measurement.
{"formula": "Y4Ag2InAl", "space_group": "R-3m", "property": "electric field gradients and quadrupole couplings", "method": {"name": "r²SCAN", "program": "dft", "known_error": "In our tests on 74 crystals, 83 quadrupole couplings of various elements lay typically 10% from the measured ones, and within 25% four times in five, though small ones can be far off."}, "notes": ["The gradients are for atoms at rest. Vzz is the tensor's principal value of largest size. A coupling is the size of eQVzz/h, for the isotope's tabulated quadrupole moment Q (Stone, IAEA, INDC(NDS)-0833, 2021). A site's number counts its element's sites in the structure's order.", "Spin–orbit coupling is left out, which can move the gradients at and beside In. In our tests it moved some heavy elements' by next to nothing, and Bi's in Bi₂Se₃ by over half."], "caution": "Some of these results are doubtful; see the notes after them.", "values": {"sites": {"Y1": {"Vzz_1e21_V_per_m2": 0.22, "asymmetry": 0.0}, "Y2": {"Vzz_1e21_V_per_m2": -0.09, "asymmetry": 0.0}, "Ag": {"Vzz_1e21_V_per_m2": 0.28, "asymmetry": 0.0}, "In": {"Vzz_1e21_V_per_m2": 0.92, "asymmetry": 0.0, "isotope": "115In", "quadrupole_coupling_size_MHz": 17.2, "highest_NQR_line_MHz": 2.87}, "Al": {"Vzz_1e21_V_per_m2": -0.15, "asymmetry": 0.0, "Vzz_axis": "along c (towards a neighbouring Y)", "isotope": "27Al", "quadrupole_coupling_size_MHz": 0.54, "highest_NQR_line_MHz": 0.162}}}, "structure": {"cell": {"a": 5.192, "c": 25.463}, "sites": [["Y", "6c", 0, 0, 0.1268], ["Y", "6c", 0, 0, 0.377], ["Ag", "6c", 0, 0, 0.2488], ["In", "3a", 0, 0, 0], ["Al", "3b", 0, 0, 0.5]], "relaxed_in": "r²SCAN", "starting_structure": "a calculated one from the Alexandria database"}, "ground_state": {"method": "r²SCAN", "program": "dft", "energy_above_hull_meV_per_atom": 13, "magnetic_order": "none"}, "notes_on_the_results": {"notes": ["By Löwdin's projections, Al's p orbital along the axis of Vzz holds 0.95 electrons, and the two across it 0.94 each on average. These counts move charge from anions to cations, so they compare only between sites with like neighbours, and to about 0.03 electron. In our tests an imbalance of under 0.2 electron followed the gradient poorly.", "At Y1, Y2, Ag and In, a coarser mesh of k-points may change the gradient by up to a quarter, or by 0.04 × 10²¹ V/m² where it is small."]}, "run_times": {"this_property": ["r²SCAN single point with electric field gradients (8 atoms, 2,048 k-points): 12 s on 16 vCPUs (AMD EPYC).", "r²SCAN single point with electric field gradients (8 atoms, 864 k-points): 18 s on 4 vCPUs (AMD EPYC).", "r²SCAN single point (8 atoms, 500 k-points): 18 s on 4 vCPUs (AMD EPYC).", "Together these used 5.6 vCPU-minutes."]}}